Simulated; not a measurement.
{"formula": "CrSeS", "space_group": "P-6m2", "property": "magnetic ordering temperature, exchange couplings and magnons", "method": {"name": "r²SCAN linear response, with a classical Monte Carlo", "program": "The DFT code and UppASD 6.0.2", "known_error": "On insulators it came within a fifth of the measured ordering temperature for 10 of 16 in our first test, but within a quarter for only 3 of 11 in a second, where it gave 0.5 to 5 times the measured one."}, "notes": ["These values belong to the calculated collinear order, which may well not be the real one, and another order would have others.", "The spins are turned slightly, with all the electrons free to relax, and the energy is mapped on E = −Σ J e·e over pairs of unit vectors, so a positive J favours parallel spins.", "The response is on a k-mesh of 216 points, with 252 empty bands and a smearing of 0.1 eV.", "The model leaves out anisotropy, which can hold a collinear order against a small gain.", "The Curie–Weiss temperature is much rougher than an ordering temperature, and can have the wrong sign where couplings compete.", "A coupling's neighbours are the number of such pairs that an atom of its first site has, on average.", "With the same couplings, quantum spins S would have mean-field and Curie–Weiss temperatures (S + 1)/S times as large as these classical ones.", "For Cr, Mn, Fe and Ni, r²SCAN's couplings are about 1.1 to 1.7 times too strong (judging by Alaei et al., arXiv:2504.15764). Classical spins order too low, which partly hides that in the temperature.", "An element's sites are numbered as they come in the structure.", "The remaining notes are on the crystal's structure and ground state.", "r²SCAN+rVV10 can choose the wrong magnetic order, or give one to a crystal that really has none."], "caution": "Some of these results are doubtful; see the notes after them.", "values": {"neel_temperature_K": null, "mean_field_temperature_K": null, "curie_weiss_temperature_K": -1020, "model_keeps_the_order": false, "magnon_bandwidth_meV": null, "mean_spins_with_what_they_induce_μB": {"Cr1": 1.54, "Cr2": 1.39}, "chief_couplings": [{"pair": "Cr1–Cr1", "distance_Å": 3.21, "neighbours": 2, "spins": "opposed", "J_meV": -78.8}, {"pair": "Cr1–Cr1", "distance_Å": 3.21, "neighbours": 4, "spins": "half opposed", "J_meV": -28.9}, {"pair": "Cr1–Cr1", "distance_Å": 5.56, "neighbours": 2, "spins": "opposed", "J_meV": -13.6}, {"pair": "Cr1–Cr1", "distance_Å": 5.56, "neighbours": 4, "spins": "parallel", "J_meV": -0.6}, {"pair": "Cr1–Cr1", "distance_Å": 6.42, "neighbours": 2, "spins": "opposed", "J_meV": 12.6}, {"pair": "Cr1–Cr1", "distance_Å": 6.42, "neighbours": 4, "spins": "half opposed", "J_meV": -0.7}, {"pair": "Cr2–Cr2", "distance_Å": 3.21, "neighbours": 2, "spins": "opposed", "J_meV": -65.5}, {"pair": "Cr2–Cr2", "distance_Å": 3.21, "neighbours": 4, "spins": "half opposed", "J_meV": -21.3}, {"pair": "Cr2–Cr2", "distance_Å": 5.56, "neighbours": 2, "spins": "opposed", "J_meV": -12.7}, {"pair": "Cr2–Cr2", "distance_Å": 5.56, "neighbours": 4, "spins": "parallel", "J_meV": -2.8}, {"pair": "Cr2–Cr2", "distance_Å": 6.42, "neighbours": 2, "spins": "opposed", "J_meV": 12.6}, {"pair": "Cr2–Cr2", "distance_Å": 6.42, "neighbours": 2, "spins": "opposed", "J_meV": 3.8}, {"pair": "Cr2–Cr2", "distance_Å": 6.42, "neighbours": 2, "spins": "parallel", "J_meV": -0.6}, {"pair": "Cr1–Cr2", "distance_Å": 8.37, "neighbours": 6, "spins": "67% opposed", "J_meV": -0.4}, {"pair": "Cr1–Cr2", "distance_Å": 8.37, "neighbours": 6, "spins": "67% opposed", "J_meV": 0.1}]}, "structure": {"cell": {"a": 3.211, "c": 12.511}, "sites": [["Cr", "1a", 0, 0, 0], ["Cr", "1b", 0, 0, 0.5], ["Se", "2h", "1/3", "2/3", 0.1274], ["S", "2i", "2/3", "1/3", 0.3855]], "relaxed_in": "r²SCAN+rVV10", "starting_structure": "a calculated one from the Open Quantum Materials Database"}, "ground_state": {"method": "r²SCAN+rVV10", "program": "dft", "energy_above_hull_meV_per_atom": 214, "magnetic_order": "antiferromagnetic"}, "notes_on_the_results": {"notes": ["In this calculation it is an insulator, with a gap of 0.15 eV. That is judged on a k-mesh, between whose points so narrow a gap may close.", "All of one atom's couplings add up to: Cr1 +180, Cr2 +141 meV. In such a sum each counts as positive where it favours this order. The model fades them out between 7 and 14 Å, and each sum is of the faded ones, though the chief couplings are given whole. Pairs that the crystal's symmetry relates have different couplings in this order, which no Heisenberg model on a rigid lattice would give. One cause may be that the order strains the cell, so that the pairs' lengths differ from those listed by up to 0.04 Å. The couplings are therefore averaged, and then add up to: Cr1 +71.9, Cr2 +46.8 meV. In the model, parallel spins lie 160 meV per spin above this order, with the structure held.", "Cooled in UppASD, the model ends in another collinear order, 32 meV per spin below this order. That gain is 52.3% of the cooled state's energy. In that state the Cr1–Cr1 pairs at 3.21 Å that are opposed in this order have a mean cosine of 0.00, and the Cr1–Cr1 pairs at 3.21 Å that are parallel in this order have a mean cosine of −1.00. That is for the averaged couplings. With those that were calculated, a small turn lowers this order's energy markedly, so a canted state or another order may lie lower.", "In a classical Monte Carlo (UppASD) the cooled state orders at 191 K, against 489 K in mean field. Since that state isn't the collinear order that was calculated, neither of its temperatures is given as a value. Couplings from small turns may not hold so far from the calculated order, so they suggest only that turning some spins would lower it. In one direction its order has next to no stiffness, since its layers or chains are hardly coupled or since couplings cancel, and a lone layer or chain of such spins never quite orders. So the Monte Carlo's figure is only an estimate: the temperature at which the order spreads across the finite sample that was simulated, or across one of its layers. Whether and where the real crystal orders would depend on its anisotropy and on quantum fluctuations, which are left out.", "The remaining notes are on the crystal's structure and ground state.", "A non-collinear magnetic order, of which none was calculated, is likely to be lower.", "In its magnetic order, a distortion strains the crystal by up to 0.6% and shifts atoms by up to 0.01 Å, which is averaged out in the structure that is given.", "Calculated moments can open a gap as narrow as this crystal's in one that is really a metal, as r²SCAN's do in TaSe₂, though a real gap may also be wider."]}, "run_times": {"this_property": ["r²SCAN single point (24 atoms, 48 k-points, spin-polarised, light settings): 13 s on 16 vCPUs (AMD EPYC).", "r²SCAN single point with exchange couplings (24 atoms, 216 k-points, spin-polarised): 65 min on 32 vCPUs (AMD EPYC).", "UppASD, classical Heisenberg Monte Carlo temperature scan with the model's ground state (8 spins and 800 couplings per cell, supercells of some thousands of spins): 65 s on 16 vCPUs (AMD EPYC).", "Together these used 35 vCPU-hours."]}}